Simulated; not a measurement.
{"formula": "Y2MgIn9", "space_group": "P4/mmm", "property": "optical response and colour of a metal", "method": {"name": "r²SCAN", "program": "dft", "known_error": "In our tests on 21 metals, its reflectance near 633 nm missed the measured one by 4 percentage points in the median, but by 19 to 28 in copper, TiN and AuAl₂, and in an earlier test by 38 in VN."}, "notes": ["The spectrum is that of independent particles, without local fields or spin–orbit coupling. The free electrons' damping isn't calculated, but taken as 0.1 eV. The transitions between bands are smeared by 0.1 eV, and their lifetimes, which would smooth peaks and dips, are left out.", "A reflectance is a flat surface's at normal incidence, and the colour is that of its mirror reflection in daylight. They and ε are means over polarisations. The film is free-standing and has that mean ε, and the sunlight is AM1.5G. The sphere is far smaller than the wavelength, and a value for a range is a mean over photon energy.", "The lowest plasmon is taken as the first energy at which ε₁ rises through zero with an ε₂ under 2, or under 5 if that zero is sharp. The strongest peak of energy loss can lie far higher. Over 8 eV ε₁ often grazes zero, so the plasmon can be many eV wide, and another zero could have counted. Its energy hasn't been tested against measurement."], "structure": {"cell": {"a": 4.603, "c": 13.843}, "sites": [["Y", "2g", 0, 0, 0.3338], ["Mg", "1a", 0, 0, 0], ["In", "1c", 0.5, 0.5, 0], ["In", "2e", 0, 0.5, 0.5], ["In", "2h", 0.5, 0.5, 0.3343], ["In", "4i", 0, 0.5, 0.1612]], "relaxed_in": "r²SCAN", "starting_structure": "a calculated one from the Alexandria database"}, "values": {"unscreened_plasma_energy_of_free_electrons_eV": 5.92, "least_unscreened_plasma_energy_over_polarisations_eV": 5.77, "polarisation_of_plasmon_and_onset": "none, as they are those of the mean ε", "lowest_plasmon_eV": 11.92, "interband_onset_eV": null, "reflectance_percent": {"450 nm": 75, "550 nm": 78, "633 nm": 79, "650 nm": 79}, "permittivity_at_633_nm": {"ε1": -27, "ε2": 25}, "interband_ε2": {"0.5 eV": 116, "0.75 eV": 71, "1 eV": 56, "1.25 eV": 50, "1.5 eV": 47, "2 eV": 23, "3 eV": 9.5, "5 eV": 3.8}, "plasmonic_quality_−ε1/ε2_at_633_nm": 1.1, "colour_CIELAB": {"L*": 91, "a*": -1, "b*": 3, "C*": 3}, "sunlight_absorbed_by_an_opaque_piece_percent": 22, "daylight_through_a_10_nm_film_percent": 16, "width_of_hyperbolic_range_eV": 0.0, "absorption_of_a_small_sphere_in_water_um2_per_um3": {"400 to 700 nm": 10, "700 to 1350 nm": 2.3}, "mean_interband_ε2_from_800_to_2500_nm": 63}, "ground_state": {"method": "r²SCAN", "program": "dft", "energy_above_hull_meV_per_atom": 26, "magnetic_order": "none"}, "notes_on_the_results": {"notes": ["The free electrons' plasma energy is 5.92 eV (6.0 across c and 5.8 along c). With the transitions between bands, the lowest plasmon lies at 11.92 eV, where the mean ε₁ rises through zero and ε₂, with the free electrons' part, is 0.13.", "The mean ε₂ of the transitions between bands is already over 1 at 0.3 eV, the lowest energy that is looked at, so no onset is given. A clear window, in which it stays under 1 just above the plasmon, is looked for only where the plasmon lies under 5 eV.", "The absorption of a small sphere of it in water has no strong, clear peak between 0.5 and 5 eV, but rises to 97 μm² per μm³ by 5 eV. The sphere's plasmon needs ε₁ near −3.5 and a small ε₂."]}, "run_times": {"this_property": ["r²SCAN single point with independent-particle optics (12 atoms, 196 k-points, 98-point k-mesh for the optics, 169 bands, k·p interpolation between the k-points): 1.7 min on 4 vCPUs (AMD EPYC)."]}}